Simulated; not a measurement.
{"film": "amorphous In–Ga–Zn oxide (In:Ga:Zn = 1:4:1)", "defect": "one added H", "series": "Added H atoms in amorphous In–Ga–Zn oxide (In:Ga:Zn = 1:4:1), from site to site", "method": "Plane-wave PAW DFT in our DFT code, at the one k-point (¼, ¼, ¼) and at the film's own fixed lattice. r²SCAN found the structures, with the middle of a smooth cutoff at 330 eV in the searches and then at 540 eV. HSE06, DD-PBE0 and HISS are single points at those structures, at 510 eV. DD-PBE0 has 1/ε∞ = 0.294 of exact exchange, by the film's calculated ε∞, and HISS is a double range-separated hybrid. An even number of electrons was relaxed without spin, and then tested for a lower magnetic state in r²SCAN, but in the hybrids only at saddles with a narrow gap. \"HSE06, relaxed\" is no single point, but has each structure converged again in HSE06. At each charge DFT relaxed starting structures about the site, and for a full shell that stayed there a learned potential proposed more. The lowest form at the site was taken, which needn't be the lowest in the cell. Where hops were searched, it then settled, step by step, into any lower minimum that it reaches with its electrons kept, either over less than 0.2 eV or, if that minimum is no hop away, by a way no higher than its lowest hop. Values are for the settled form unless they say otherwise. H was searched throughout one sphere, of radius 3.5 Å about an O, so its forms lie at different places. At +1 it's a hydroxyl. At −1 it was searched as H⁻ on metal, and separately as a hydroxyl beside two electrons that metals trap within 4.2 Å of the H, and a level takes the lower of those in each method unless it says otherwise. That second search mostly began by drawing two metals together as the O between them made way. It had no learned potential, hops or settling, so how fast its form arises is unknown, and charge 0 wasn't started from it. A formation energy has the Fermi level at the conduction edge, counts O from ½O₂ and H from ½H₂ at rest, and has Kumagai and Oba's correction for a charge's images. A level (q/q′) is the Fermi level at which those charges tie. Levels are counted from the same method's conduction edge in the perfect cell, with its atoms at rest, so a negative one is in the gap and a positive one in the band. That edge is at Γ, from a 2×2×2 mesh. Electrons that spread over more than a quarter of the atoms are the band's, and give no value. Atoms' shares and charges, lengths and harmonic wavenumbers are r²SCAN's. A free energy adds the ideal gas and three modes for each atom that comes or goes, and no other change in the film's vibrations or edges. To see whether the glass itself had relaxed, each full shell's form was undone, with any missing O put back in the best of up to 25 holes. A form one hop away wasn't, and may include such a gain. It's the end of one of the lowest few hops, and others may end lower. In, Ga and Zn count as bonded to O within 2.65, 2.35 and 2.5 Å, and to H within 2.45, 2.2 and 2.25. A bond to O is broken or made if it passes that by 0.15 Å on both sides. Coordinates are in Å from the O, the vacant site, the H or the middle of two H.", "film's_making": "The film is modelled by 8 cubic, periodic and stoichiometric cells of 174 atoms, with no surface and no hydrogen of their own. A learned potential cooled each from a melt, at 10 K/ps from 1,900 to 700 K, at no pressure. r²SCAN relaxed the cells to zero pressure, though a cube keeps a shear stress of about 1 GPa, and aged them: it put a vacancy (neutral, and +2) or a proton at each O, or a hydride beside each metal atom, relaxed, undid that and relaxed again, and kept any form that was over 0.04 eV lower with no O–O or metal–metal bond. A wider search can still find lower ones. A sputtered or ALD film isn't made so, and its structure may differ.", "known_errors": "At 34 sites r²SCAN's search was repeated with twice the effort and another seed. Of their 60 forms, 49 kept their energy within 0.05 eV. Seven came out lower, by up to 0.4 eV (about 30% of r²SCAN's gap), and four higher, by up to 0.75. Forms in five compositions were relaxed again in cells eight times as large, in r²SCAN at the lower cutoff and with no new search. Some bare vacancies then gave their electrons to the band, and fell by 0.4 to 1.5 eV (30% of r²SCAN's gap or more), so the small cell can hold forms that a film wouldn't. They were all three neutral ones whose filled level lay within 0.3 eV of the conduction edge, three of 13 from there to 0.7, and seven of nine at +1 within 0.6, but none of 13 deeper forms. With electrons kept at the defect, 39 levels moved by 0.05 eV (root mean square; 4% of that gap), and 81 formation energies by 0.06, but 20 others, in which more than five atoms move over 0.5 Å, by 0.18 (15%). At the same structures, 16 r²SCAN levels differed in VASP by 0.04 eV, and 40 formation energies by 0.07 (root mean squares; 3 and 5% of the gap). From each method's conduction edge, 29 levels lay on average 0.57 eV higher in r²SCAN than in the RPA with G₀W₀'s edge, and 0.40 higher in HSE06 (19 and 14% of G₀W₀'s gap). DD-PBE0's and HISS's differed from the RPA's by 2 and 5% of it (root mean squares), though their gaps are 17% wider. Those tests were made before the hydroxyl was searched at −1. With about twice the starts its energy stayed within 0.05 eV at 17 of 24 sites, fell at six, by up to 0.3 eV (about 25% of r²SCAN's gap), and rose at one, by 0.4. A site then also starts from the whole cell's other minima, which lowered about one in eight, by a median of 0.3 eV and up to 1.2. Others may be missed by as much. In cells eight times as large, 20 forms with two electrons trapped beside one H were relaxed again too. Five of the nine whose filled level lay over r²SCAN's conduction edge or within 0.3 eV of it gave them to the band, but none of 11 deeper ones. With their electrons kept, their levels moved by 0.05 eV (root mean square; 3% of r²SCAN's gap). With the hydroxyl, 13 r²SCAN levels differed in VASP by 0.02 eV (2% of the gap), and 11 lay on average 0.57 eV over the RPA's, HSE06's 0.36 over, DD-PBE0's 0.04 under and HISS's 0.06 over (19, 12, 1 and 2% of G₀W₀'s gap). The correction for images puts its whole charge at the H, which by a model of two point charges lowers its level by about 0.02 eV.", "lab_check": "We found no measured thermodynamic level or formation energy of this defect in an amorphous film, so those and their trends with composition are unchecked. r²SCAN and HSE06 make H a shallow donor in crystalline ZnO, In₂O₃ and β-Ga₂O₃, as H or muonium is observed to be, while DD-PBE0 and HISS put its (+1/−1) level 0.3 eV under β-Ga₂O₃'s conduction edge. In dense amorphous InGaZnO₄ each method makes the lowest H⁺ stabler than the lowest H⁻ up to the conduction edge, in all eight cells, and in HSE06 no neutral atom was stable at any of 58 sites, as measured carriers and muons imply. A hydroxyl beside two trapped electrons, which was searched after that check, is stabler than the cell's lowest H⁺ at the edge in one of them in DD-PBE0 and HISS, and in none in r²SCAN or HSE06. With no bar set, H⁻'s filled level there (at the 50 or so sites where it stood out from the valence band) was on average 27% shallower in HSE06 than a measured state that grows with H but may be OH's, and 3 to 6% deeper in HISS and DD-PBE0. Five of hydrogen's harmonic wavenumbers in crystalline ZnO and In₂O₃ were 5.3% from measured ones in r²SCAN (root mean square, with the stretches' anharmonicity taken out), which just misses our bar of 5%. HSE06's gap of amorphous InGaZnO₄ is 21% under measured ones, and DD-PBE0's and HISS's are 8 to 9% over.", "cell": {"atoms": "In12 Ga48 Zn12 O102", "side_Å": 12.8, "film's_density_g/cm³": 5.53}, "site": "cell 8, site 82, an O that was chosen at random, apart from its cell's others", "cell's_gap_eV": {"r²SCAN": 1.56, "HSE06": 2.76, "DD-PBE0": 3.91, "HISS": 3.7, "HSE06, relaxed": 2.81}, "calculated_static_permittivity_in_the_correction": 11.9, "charges": [{"charge": "+1", "starting_structures": "55, of which 7 went to another place or bonding", "hydrogen_is": "a hydroxyl", "hydrogen": [{"nearest_O_Å": 1.003, "next_O_Å": 1.6, "between_those_O_Å": 2.56, "nearest_O's_metals": "Ga at 1.93 Å (4 O), Ga at 1.98 Å (5 O)", "Bader_charge_e": 0.63}], "from_the_chosen_site_Å": 1.37, "film's_change": {"furthest_move": "Ga by 0.57 Å", "move_over_0.5_Å": "1 Ga and 1 O", "bonds_broken": "1 Ga–O", "bonds_made": "2 Ga–O"}, "atoms_within_3.5_Å_xyz": "H 0.00 0.00 0.00; O 0.00 0.97 -0.24; O -0.03 -1.29 0.95; Ga -1.52 1.53 0.91; Ga 1.72 1.58 0.37; Ga 1.74 -1.28 1.67; O -0.43 1.32 2.41; O 2.33 -0.70 -1.40; O 2.52 0.33 1.43; Ga -0.84 -0.69 2.82; Ga -0.62 -2.94 0.37; O -2.18 -1.54 -1.60; Ga 1.63 0.74 -2.58; O -2.44 -0.01 2.09; O 2.39 1.96 -1.29; O -3.07 1.48 -0.10; O -1.96 0.80 -2.69; Ga -3.20 0.09 -1.35; Zn 1.47 -2.32 -2.16", "H's_wavenumbers_cm⁻¹": [2992, 1251, 962], "formation_energy_eV": {"r²SCAN": -0.63, "HSE06": -0.45, "DD-PBE0": 0.02, "HISS": -0.04, "HSE06, relaxed": -0.42}, "of_which_the_images'_correction_in_r²SCAN_eV": 0.11, "to_add_for_a_free_energy_eV": {"for its H, against 0.05 bar of H₂": {"100 °C": 0.44}}}, {"charge": "0", "searched_without": "any start from the hydroxyl beside trapped electrons, which with one electron may be a form too, and the lowest", "starting_structures": "2, of which 2 gave electrons to the conduction band", "no_form": "r²SCAN found none here, and the hybrids weren't tried."}, {"charge": "−1", "searched_as": "H⁻ on metal", "starting_structures": "45, of which 8 went to another place or bonding and 13 gave electrons to the conduction band", "hydrogen_is": "H on metal", "hydrogen": [{"nearest_O_Å": 2.34, "its_metals": "Ga at 1.63 Å (4 O), Zn at 1.80 Å (3 O)", "Bader_charge_e": -0.45}], "from_the_chosen_site_Å": 3.45, "film's_change": {"furthest_move": "O by 0.77 Å", "move_over_0.5_Å": "1 O", "bonds_broken": "1 In–O", "bonds_made": "1 Ga–O"}, "atoms_within_3.5_Å_xyz": "H 0.00 0.00 0.00; Ga 1.04 -0.37 -1.20; Zn -1.40 1.13 0.11; O 1.68 1.46 -0.73; O 0.50 -2.17 -0.96; O -0.45 -1.65 1.79; O -1.06 1.18 2.06; O -2.28 0.15 -1.28; Ga 1.32 -1.36 2.12; O 1.58 0.55 2.32; Ga 1.98 1.82 1.02; O 0.28 0.23 -2.87; Ga -0.72 -2.87 0.37; O -0.90 2.89 -0.63; Ga -1.52 -0.08 -2.91; O 2.81 -0.81 -1.52; Ga -2.00 -0.31 2.78; O 2.80 -1.74 1.11", "H's_wavenumbers_cm⁻¹": [1719, 996, 788], "highest_filled_Kohn–Sham_level_with_over_8%_on_H,_where_near_or_over_the_valence_edge_eV": {"r²SCAN": -1.02, "HSE06": -1.96, "DD-PBE0": -3.05, "HISS": -2.77, "HSE06, relaxed": -2.02}, "formation_energy_eV": {"r²SCAN": 1.63, "HSE06": 1.47, "DD-PBE0": 0.98, "HISS": 1.09, "HSE06, relaxed": 1.45}, "of_which_the_images'_correction_in_r²SCAN_eV": 0.12, "a_lower_form_one_hop_away": {"hop": "H moves among the metals", "barrier_in_r²SCAN_eV": 0.38, "formation_energy_eV": {"r²SCAN": 1.49, "HSE06": 1.34, "DD-PBE0": 0.86, "HISS": 1.01, "HSE06, relaxed": 1.32}}, "to_add_for_a_free_energy_eV": {"for its H, against 0.05 bar of H₂": {"100 °C": 0.33, "250 °C": 0.46}}}, {"charge": "−1", "searched_as": "a hydroxyl beside two trapped electrons", "starting_structures": "96, of which 12 went to another place or bonding, 39 gave electrons to the conduction band and 5 trapped their charge elsewhere in the film", "hydrogen_is": "a hydroxyl", "hydrogen": [{"nearest_O_Å": 0.983, "next_O_Å": 1.9, "between_those_O_Å": 2.85, "nearest_O's_metals": "Ga at 2.03 Å (5 O), Ga at 2.06 Å (5 O), In at 2.49 Å (5 O)", "Bader_charge_e": 0.6}], "trapped_electrons": {"of_the_highest_filled_level": "In with 3 O has 29% (and gains 0.82 e), In with 5 O has 12% (and gains 0.32 e)", "closest_of_those_metals": "In–In at 2.86 Å, against 3.64 in the perfect film"}, "from_the_chosen_site_Å": 2.83, "film's_change": {"furthest_move": "O by 1.79 Å", "move_over_0.5_Å": "1 O", "bonds_broken": "1 In–O", "bonds_made": "1 Ga–O and 1 Zn–O"}, "atoms_within_3.5_Å_xyz": "H 0.00 0.00 0.00; O -0.67 -0.22 -0.69; O 1.14 -0.19 1.51; Ga 0.71 -1.95 1.16; Ga -2.00 1.34 -0.62; Ga -2.07 -1.56 -0.08; O 1.40 2.32 0.19; O 1.42 -2.42 -0.46; O -1.14 -2.24 1.45; O -2.80 0.10 0.74; O -0.87 1.98 -2.08; Ga -0.03 2.71 1.37; In -0.12 0.13 -3.09; Zn 2.63 -1.21 -1.49; O -1.72 2.69 0.64; O -1.11 1.20 2.85; O 2.03 0.42 -2.55; Ga 2.34 1.90 -1.44; O 3.42 0.20 -0.25; Ga 0.56 0.43 3.39", "H's_wavenumbers_cm⁻¹": [3374, 1075, 885], "trapped_electrons'_Kohn–Sham_level_eV": {"r²SCAN": -0.97, "HSE06": -1.66, "DD-PBE0": -2.67, "HISS": -2.25, "HSE06, relaxed": -1.67}, "formation_energy_eV": {"r²SCAN": 0.91, "HSE06": 0.63, "DD-PBE0": 0.14, "HISS": 0.28, "HSE06, relaxed": 0.61}, "of_which_the_images'_correction_in_r²SCAN_eV": 0.08, "to_add_for_a_free_energy_eV": {"for its H, against 0.05 bar of H₂": {"100 °C": 0.45}}, "relaxed_at_+1,_in_r²SCAN_at_the_lower_cutoff": {"over_the_form_given_at_+1_eV": 0.98, "film's_furthest_atom_from_its_first_place_Å": 0.5}}], "level_(+1/−1)_from_the_conduction_edge_eV": {"r²SCAN": 0.77, "HSE06": 0.54, "DD-PBE0": 0.06, "HISS": 0.16, "HSE06, relaxed": 0.52}, "that_level_with_each_form_at_−1_eV": {"searched as H⁻ on metal": {"r²SCAN": 1.13, "HSE06": 0.96, "DD-PBE0": 0.48, "HISS": 0.56, "HSE06, relaxed": 0.93}, "searched as a hydroxyl beside two trapped electrons": {"r²SCAN": 0.77, "HSE06": 0.54, "DD-PBE0": 0.06, "HISS": 0.16, "HSE06, relaxed": 0.52}}, "that_level_with_the_lower_forms_one_hop_away_eV": {"r²SCAN": 0.77, "HSE06": 0.54, "DD-PBE0": 0.06, "HISS": 0.16, "HSE06, relaxed": 0.52}, "stable_charge_at_the_conduction_edge,_before_any_hop": {"r²SCAN": "+1", "HSE06": "+1", "DD-PBE0": "+1", "HISS": "+1", "HSE06, relaxed": "+1"}, "those_methods_agree_on_it": true, "note_on_the_runs": "A run of rough relaxations has up to four, with the time of all and the steps of the longest.", "run_times": ["rough r²SCAN relaxations of a search, in our DFT code, 29 runs (174 to 175 atoms): 38 to 540 s each on 8 vCPUs (AMD EPYC).", "relaxations with a learned potential, and not DFT, 2 runs (175 atoms): 7 s each on one shared H100.", "r²SCAN relaxation and single point, in our DFT code, 5 runs (174 to 175 atoms): 142 to 710 s each on 8 vCPUs (AMD EPYC, Intel Xeon).", "single points in HSE06, DD-PBE0, HISS, with the search for lower states, in our DFT code, 4 runs (174 to 175 atoms): 42 to 74 s each on one H100.", "HSE06 relaxation and single point, in our DFT code, 4 runs (174 to 175 atoms): 25 to 29 s each on one H100.", "r²SCAN force constants by finite differences, in our DFT code, 3 runs (175 atoms): 382 to 569 s each on 8 vCPUs (AMD EPYC, Intel Xeon).", "rough r²SCAN relaxations of a search, in our DFT code, 29 runs (174 to 175 atoms): 145 to 2,070 s each on 4 vCPUs (AMD EPYC, Intel Xeon).", "the molecule H₂ in each method, in our DFT code (2 atoms): 68 s on one H200.", "single points in r²SCAN, HSE06, DD-PBE0, HISS, with the search for lower states, in our DFT code (174 atoms): 137 s on one H100.", "single points in HSE06, with the search for lower states, in our DFT code (174 atoms): 43 s on one H100."]}